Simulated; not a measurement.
{"formula": "RbNiPaSe3", "space_group": "Cmcm", "property": "refractive index and optical absorption", "method": {"name": "r²SCAN+rVV10 by independent particles, moved to HSE06's gap, without excitons, local fields, phonons or spin–orbit coupling", "program": "dft", "known_error": "In our tests on 54 crystals with direct gaps over 1.2 eV, it missed the refractive index measured below the gap by 3% on average, while Abbe numbers were about a quarter too high, and absorption near the edge was often only half the measured."}, "notes": ["The onsets share the error of HSE06's gap. In our three tests on gaps that end in an empty f level, HSE06 without spin–orbit coupling lay 0 to 1.1 eV above the measured optical gap.", "Coordinates of k are in the reciprocal axes of the conventional cell.", "The remaining notes are on the crystal's structure and ground state.", "Few compounds of Pa have been made, so a missing competing phase is likelier than usual.", "With spin–orbit coupling a gap in r²SCAN+rVV10 is usually too narrow, so it needn't be nearer the real one than the gap without."], "caution": "Some of these results are doubtful; see the notes after them.", "structure": {"cell": {"a": 4, "b": 15.139, "c": 10.347}, "sites": [["Rb", "4c", 0, 0.2584, 0.25], ["Ni", "4c", 0, 0.5276, 0.25], ["Pa", "4a", 0, 0, 0], ["Se", "4c", 0, 0.9373, 0.25], ["Se", "8f", 0, 0.3771, 0.5665]], "relaxed_in": "r²SCAN+rVV10", "starting_structure": "a calculated one from the Alexandria database"}, "values": {"refractive_index_at_long_wavelengths": 2.9, "electronic_permittivity": 8.41, "refractive_index_at_589_nm": 3.56, "refractive_index_at_589_nm_by_polarisation": {"along a": 3.56, "along b": 2.88, "along c": 4.2}, "birefringence_at_long_wavelengths": 0.775, "birefringence_at_589_nm": 1.325, "abbe_number": null, "onset_of_direct_absorption_at_1_per_μm_eV": 1.46, "onset_above_band_gap_eV": 0.08, "onset_of_direct_absorption_at_10_per_μm_eV": 1.84, "direct_absorption_at_589_nm_per_μm": 29, "efficiency_of_an_ideal_solar_cell_0.5_μm_thick_by_direct_absorption_percent": 30.6}, "ground_state": {"method": "r²SCAN+rVV10", "program": "dft", "energy_above_hull_meV_per_atom": 0, "magnetic_order": "none"}, "notes_on_the_results": {"notes": ["Every transition is moved up by 0.81 eV, which makes the least direct gap 1.38 eV, as in HSE06. That is also its band gap.", "The transition across r²SCAN+rVV10's least direct gap, at the zone-boundary point k = (0, 1, 0), is forbidden or nearly so: its Kane energy 2|p|²/m is under 0.01 eV. The first transition at that point whose mean Kane energy is 1 eV or more lies 2.88 eV higher.", "Some polarisation reaches 1 per μm at 1.44 eV, and at 1.75 eV all of them do, a spread of 0.31 eV. By axis, it is first reached at 1.44 eV along a, 1.75 eV along b and 1.59 eV along c.", "Up to 8 eV, the mean ε₂, smoothed by 0.1 eV, has peaks of 9.2 at 2.2 eV, 7.4 at 4.4 eV and 6.1 at 6.8 eV.", "Light of 589 nm lies above the direct gap, so the index there is the real part of a complex one, which we haven't tested and which can change fast with the wavelength. The mean index doesn't rise from 656 nm to 486, where it is 3.71 and 2.59, so it has no Abbe number.", "Sunlight (AM1.5G) offers 33.7 mA/cm² above the band gap of 1.38 eV, of which a film 500 nm thick on a mirror, with no reflection at its front, absorbs 30.7. With only the radiative loss of a perfect absorber with that gap, a film's efficiency would be 30.6%. That is as uncertain as the absorption near the edge.", "The shift exceeds the gap that it corrects, so the strength of the absorption near the edge is uncertain. If p, d or f levels of Pa form a band edge, spin–orbit coupling mixes them, which can brighten a weak or forbidden transition, though not one that parity forbids, and can shrink the spread between polarisations. r²SCAN+rVV10 misplaces the f levels of Pa, so the transitions from or to them are unreliable.", "Spin–orbit coupling, which is left out, narrows the least direct gap by 0.10 eV, and may move the onsets by as much.", "The remaining notes are on the crystal's structure and ground state.", "At its size, the gap in r²SCAN+rVV10 is typically 20 to 40% too narrow, by our tests, and can be under half the real one."]}, "run_times": {"this_property": ["HSE06 single point with band energies (12 atoms, 81 k-points, bands at 5 k-points): 6.7 min on 16 vCPUs (Intel Xeon).", "r²SCAN+rVV10 single point with independent-particle optics (12 atoms, 120 k-points, 60-point k-mesh for the optics, 179 bands, k·p interpolation between the k-points): 5.5 min on 4 vCPUs (Intel Xeon).", "r²SCAN+rVV10 single point with independent-particle optics (12 atoms, 120 k-points, 1 k-point for the optics, 53 empty bands): 95 s on 4 vCPUs (Intel Xeon).", "Together these used 2.2 vCPU-hours."]}}